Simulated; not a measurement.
{"formula": "Zr4AuGe", "space_group": "P4/mcc", "property": "relaxed structure and formation energy", "method": {"name": "r²SCAN", "program": "our DFT code", "known_error": "On alloys and other crystals with few anions or none in our tests, it missed measured formation enthalpies by 0.05 eV per atom and volumes by 1.5% on average. Its competing phases and elements may have used any of our builds. Put on one zero, their energies agreed within 0.13 meV per atom in nine of ten, but about one magnetic run in fifty ended in another state."}, "notes": ["A learned potential took the relaxation's first steps, and DFT finished it. No distortion of lower symmetry was looked for, except any that an order of spins or orbitals brings, so the crystal may be unstable against one.", "The values with spin–orbit coupling rest on a further run, with no atom moved. All the others leave it out. In our tests on six compounds, our DFT code and VASP differed by 0.01 eV per atom on average in the coupling's effect on the formation energy.", "The hull is built from a list of measured and predicted phases of these elements, in the same method. Most of those were relaxed by a learned potential and then loosely by DFT, which in a few left the potential's cell as it was.", "In our tests the cohesive energies of 22 transition metals missed by 0.4 eV per atom on average, and a compound carries its elements' errors in proportion.", "The states at the Fermi level are averaged over about 0.1 eV.", "The formation energy is relative to ω-Zr (lower in r²SCAN than its usual form), fcc Au and diamond Ge.", "Our list of phases has no other structure of this formula, so none was compared."], "values": {"formation_energy_eV_per_atom": -0.581, "energy_above_hull_meV_per_atom": 48, "cohesive_energy_eV_per_atom": 5.59, "band_gap_eV": 0.0, "states_at_fermi_level_per_eV_per_atom": 0.93, "unenhanced_sommerfeld_coefficient_mJ_per_K2_per_mol_of_atoms": 2.2, "density_g_per_cm3": 8.5, "volume_Å3_per_atom": 20.67, "magnetic_order": "none", "formation_energy_with_spin_orbit_eV_per_atom": -0.602, "band_gap_with_spin_orbit_eV": 0.0, "states_at_fermi_level_with_spin_orbit_per_eV_per_atom": 0.95, "dimensions_of_bonding": 3, "is_polar": false, "nearest_neighbours_Å": {"Au–Au": 2.76, "Ge–Ge": 2.76, "Zr–Ge": 2.86}, "neighbours": {"Zr": "2 Ge at 2.86 Å, 2 Au at 2.91 Å and 11 Zr at 2.94 to 3.63 Å", "Au": "2 Au at 2.76 Å and 8 Zr at 2.91 Å", "Ge": "2 Ge at 2.76 Å and 8 Zr at 2.86 Å"}, "lowest_mixture_of_other_formulas": [{"formula": "Zr2Au", "space_group": "I4/mmm", "share_of_atoms": 0.5, "formation_energy_eV_per_atom": -0.452, "structure_is_from": "the Materials Project"}, {"formula": "Zr2Ge", "space_group": "I4/mcm", "share_of_atoms": 0.5, "formation_energy_eV_per_atom": -0.806, "structure_is_by_analogy": true}], "energy_above_that_mixture_meV_per_atom": 48}, "structure": {"cell": {"a": 6.707, "c": 5.513}, "sites": [["Zr", "8m", 0.1587, 0.3485, 0], ["Au", "2a", 0, 0, 0.25], ["Ge", "2c", 0.5, 0.5, 0.25]], "relaxed_in": "r²SCAN", "before_relaxation": {"source": "a calculated one from the Alexandria database", "space_group": "P4/mcc", "cell": {"a": 6.707, "c": 5.586}, "sites": [["Zr", "8m", 0.1601, 0.3489, 0], ["Au", "2a", 0, 0, 0.25], ["Ge", "2c", 0.5, 0.5, 0.25]]}}, "notes_on_the_results": {"notes": ["No lower state came from starting with parallel or opposed spins."]}, "run_times": {"relaxation_and_ground_state": ["The learned potential PET-MAD, first guess at the structure, which DFT may not use (12 atoms): 10 s on 4 vCPUs (AMD EPYC).", "Our DFT code, r²SCAN single point, 14 runs (12 atoms): from 10 s (128 k-points, light settings) to 69 s (128 k-points, spin-polarised, light settings) on 4 vCPUs, summing to 6.5 min.", "Our DFT code, r²SCAN single point, 4 runs (24 atoms, 64 k-points, spin-polarised, light settings): 10 to 22 s each on 16 vCPUs, summing to 60 s.", "Our DFT code, r²SCAN relaxation (12 atoms, 144 k-points, 7 steps): 8 s on 16 vCPUs (AMD EPYC).", "Our DFT code, r²SCAN single point with band energies (12 atoms, 180 k-points, bands at 108 k-points): 8 s on 16 vCPUs (AMD EPYC).", "Our DFT code, r²SCAN single point with density of states (12 atoms, 108 k-points, 864-point k-mesh for the density of states): 7 s on 16 vCPUs (AMD EPYC).", "Our DFT code, r²SCAN+SOC single point with density of states (12 atoms, 108 k-points, 864-point k-mesh for the density of states): 20 s on 16 vCPUs (AMD EPYC).", "Together these used 54 vCPU-minutes."]}}